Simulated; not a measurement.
{"formula": "Cd2P3Cl", "space_group": "C2/c", "property": "phonon spectrum", "method": {"name": "harmonic phonons by finite displacements in r²SCAN", "program": "The DFT code for the forces and phonopy 4.13 for the interpolation, with our own scripts for the force constants and sums", "known_error": "In our tests of r²SCAN on insulators without moments, the highest optical frequency at Γ, without any longitudinal shift, was typically 1.3% from the measured one (91 crystals) and the entropy at 298 K 1.2% (62), with nine in ten within about 6 and 4%, but one soft polar mode was 30% too low."}, "notes": ["The force constants are from frozen waves at 6 distinct wavevectors, on a superlattice that is at least 12 Å across.", "The LO–TO splitting is from Born charges and ε∞ found by perturbation theory with r²SCAN.", "The sums over the modes are given whether or not the crystal survives to each temperature, and leave out anharmonicity and thermal expansion.", "An instability between the calculated wavevectors could be missed, as could a weak one to a uniform strain.", "The Debye temperature is that of a Debye spectrum with the same mean frequency, and can lie far from the usual one, which rests on the sound waves.", "The dispersion's lines are in the reciprocal axes of the conventional cell, and run from Γ up to the wave that doubles the primitive cell. A point with * is interpolated, which is least sure for the lowest branches, and can make a real mode imaginary. At ζ = 0 the longitudinal modes have their shift for that direction.", "Wavevectors q are in the reciprocal axes of the conventional cell.", "The remaining notes are on the crystal's structure and ground state.", "The gap in r²SCAN is typically 20 to 30% too narrow, by our tests."], "structure": {"cell": {"a": 8.027, "b": 9.055, "c": 7.6, "beta": 100.57}, "sites": [["Cd", "8f", 0.2433, 0.1513, 0.2867], ["P", "4e", 0, 0.8038, 0.25], ["P", "8f", 0.1159, 0.0463, 0.9653], ["Cl", "4e", 0, 0.3634, 0.25]], "relaxed_in": "r²SCAN", "starting_structure": "a measured one from the Crystallography Open Database"}, "values": {"has_imaginary_modes": false, "highest_frequency_cm-1": 470, "optical_frequencies_at_gamma_cm-1": [38, 58, 61, 72, 73, 73, 74, 81, 83, 97, 111, 115, 136, 138, 145, 154, 177, 178, 211, 236, 284, 286, 323, 327, 328, 336, 358, 440, 443, 448, 453, 467, 469], "frequencies_at_zone_boundary_cm-1": {"q = (1, 0, 0)": [29, 37, 44, 62, 66, 71, 72, 76, 83, 85, 99, 108, 109, 121, 149, 150, 152, 163, 176, 178, 178, 199, 206, 261, 266, 304, 338, 338, 354, 363, 441, 442, 450, 458, 468, 470], "q = (1, 0, 1/2)": [34, 34, 57, 57, 61, 61, 76, 76, 84, 84, 103, 103, 121, 121, 150, 150, 158, 158, 172, 172, 179, 179, 238, 238, 286, 286, 344, 344, 355, 355, 444, 444, 450, 450, 469, 469], "q = (1/2, 1/2, 0)": [35, 40, 47, 56, 63, 64, 68, 68, 76, 83, 88, 98, 100, 121, 133, 143, 147, 166, 171, 175, 182, 206, 218, 271, 279, 317, 322, 343, 343, 362, 440, 442, 450, 456, 468, 469], "q = (0, 0, 1/2)": [37, 37, 49, 49, 66, 66, 69, 69, 70, 70, 92, 92, 95, 95, 135, 135, 144, 144, 160, 160, 188, 188, 260, 260, 303, 303, 330, 330, 351, 351, 444, 444, 448, 448, 468, 468], "q = (1/2, 1/2, 1/2)": [46, 48, 52, 54, 64, 67, 67, 72, 78, 78, 84, 88, 117, 118, 141, 144, 148, 154, 167, 170, 181, 193, 244, 249, 295, 298, 331, 339, 354, 356, 443, 445, 447, 453, 468, 468]}, "dispersion_cm-1": {"(ζ, 0, 0)": {"ζ = 0": [0, 0, 0, 38, 61, 61, 72, 73, 73, 75, 81, 83, 97, 111, 116, 136, 145, 154, 169, 177, 184, 211, 236, 284, 286, 323, 328, 329, 336, 358, 440, 444, 449, 453, 467, 469], "ζ = 1/2*": [37, 40, 48, 50, 62, 66, 72, 73, 75, 87, 90, 101, 102, 104, 121, 148, 157, 163, 166, 174, 185, 208, 221, 270, 280, 310, 332, 337, 346, 362, 440, 443, 449, 456, 468, 469], "ζ = 1": [29, 37, 44, 62, 66, 71, 72, 76, 83, 85, 99, 108, 109, 121, 149, 150, 152, 163, 176, 178, 178, 199, 206, 261, 266, 304, 338, 338, 354, 363, 441, 442, 450, 458, 468, 470]}, "(0, ζ, 0)": {"ζ = 0": [0, 0, 0, 38, 58, 61, 72, 73, 74, 75, 81, 83, 97, 111, 115, 136, 138, 154, 171, 178, 179, 211, 240, 284, 286, 323, 327, 330, 336, 358, 440, 443, 449, 453, 467, 469], "ζ = 1/2*": [23, 39, 42, 59, 62, 67, 72, 76, 78, 81, 89, 91, 105, 113, 121, 141, 145, 160, 176, 178, 181, 204, 225, 272, 277, 312, 332, 335, 347, 360, 440, 442, 449, 456, 468, 469], "ζ = 1": [29, 37, 44, 62, 66, 71, 72, 76, 83, 85, 99, 108, 109, 121, 149, 150, 152, 163, 176, 178, 178, 199, 206, 261, 266, 304, 338, 338, 354, 363, 441, 442, 450, 458, 468, 470]}, "(0, 0, ζ)": {"ζ = 0": [0, 0, 0, 38, 58, 61, 72, 73, 73, 81, 83, 90, 97, 111, 125, 136, 138, 145, 154, 177, 182, 211, 236, 284, 291, 323, 327, 328, 336, 358, 440, 445, 449, 453, 467, 469], "ζ = 1/4*": [23, 27, 39, 44, 57, 62, 69, 71, 74, 77, 85, 91, 98, 103, 132, 136, 138, 146, 154, 174, 184, 201, 245, 276, 295, 314, 329, 330, 342, 356, 441, 446, 448, 451, 467, 469], "ζ = 1/2": [37, 37, 49, 49, 66, 66, 69, 69, 70, 70, 92, 92, 95, 95, 135, 135, 144, 144, 160, 160, 188, 188, 260, 260, 303, 303, 330, 330, 351, 351, 444, 444, 448, 448, 468, 468]}}, "density_of_states": {"bin_width_cm-1": 25, "percent_of_modes": [0, 8, 14, 12, 6, 7, 8, 6, 2, 2, 3, 3, 2, 7, 4, 0, 0, 8, 8]}, "mean_frequency_cm-1": 208, "mean_frequency_by_element_cm-1": {"Cd": 93, "P": 313, "Cl": 124}, "debye_temperature_of_the_mean_frequency_K": 400, "widest_gap_cm-1": 77, "branch_groups": [{"branches": 30, "range_cm-1": [0, 363], "kinetic_energy_percent": {"P": 40, "Cd": 40, "Cl": 20}}, {"branches": 4, "range_cm-1": [440, 458], "kinetic_energy_percent": {"P": 100}}, {"branches": 2, "range_cm-1": [467, 470], "kinetic_energy_percent": {"P": 100}}], "zero_point_energy_meV_per_atom": 38.8, "vibrational_free_energy_meV_per_atom": {"50 K": 38, "100 K": 33, "200 K": 13, "298 K": -16, "600 K": -148, "1000 K": -382}, "vibrational_entropy_J_per_K_mol_atoms": {"50 K": 5.2, "100 K": 12.8, "200 K": 24.7, "298 K": 33.2, "600 K": 49.6, "1000 K": 62.1}, "isochoric_heat_capacity_J_per_K_mol_atoms": {"50 K": 8.1, "100 K": 14.0, "200 K": 20.0, "298 K": 22.3, "600 K": 24.2, "1000 K": 24.7}, "isochoric_specific_heat_at_298_K_J_per_g_K": 0.379, "mean_on_site_force_constant_N_per_m": {"Cd": 84, "P": 208, "Cl": 36}, "rms_displacement_along_one_axis_at_298_K_Å": {"Cd": 0.131, "P": 0.094, "Cl": 0.156}, "rms_displacement_along_one_axis_at_0_K_Å": {"Cd": 0.047, "P": 0.049, "Cl": 0.068}, "rms_displacement_by_axis_at_298_K_Å": {"Cd": {"a": 0.131, "b": 0.134, "c": 0.125}, "P": {"a": 0.097, "b": 0.095, "c": 0.089}, "Cl": {"a": 0.136, "b": 0.121, "c": 0.2}}}, "ground_state": {"method": "r²SCAN", "program": "dft", "energy_above_hull_meV_per_atom": 2, "magnetic_order": "none"}, "notes_on_the_results": {"notes": ["The optical frequencies at Γ are without the shift of the longitudinal modes, which takes none above the highest.", "The zone's boundary is listed only where a wave doubles the cell. The softest mode there has 89% of its kinetic energy on Cd. Cd moves furthest.", "The remaining notes are on the crystal's structure and ground state.", "The crystal's relaxation began in space group Cc with 12 atoms in the primitive cell, and ended within 0.03 Å of the higher symmetry of space group C2/c."]}, "run_times": {"this_property": ["r²SCAN single point (12 atoms, 96 k-points): 24 s on 4 vCPUs (AMD EPYC).", "r²SCAN single point, 84 runs: from 8 s (12 atoms, 96 k-points) to 26 s (24 atoms, 48 k-points) on 16 vCPUs (AMD EPYC), summing to 25 min.", "r²SCAN DFPT permittivity and Born charges with their ground state (12 atoms, 60 k-points, further k-points of its own for the field's response): 45 s on 16 vCPUs (AMD EPYC).", "phonopy, phonon spectrum and thermal properties from given force constants (12 atoms): 3 s on 4 vCPUs (AMD EPYC).", "phonopy, phonon density of states from given force constants (12 atoms): 2 s on 4 vCPUs (AMD EPYC).", "phonopy, phonon dispersion from given force constants (12 atoms): 1 s on 4 vCPUs (AMD EPYC).", "Together these used 7.0 vCPU-hours."]}}